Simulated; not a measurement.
{"formula": "BiHfGe2O8", "space_group": "I-4m2", "property": "relaxed structure and formation energy", "method": {"name": "r²SCAN", "program": "dft", "known_error": "On oxides and halides in our tests, it missed measured formation enthalpies by 0.07 eV per atom and volumes by 1% on average. Its competing phases and elements may have used any of our builds. Put on one zero, their energies agreed within 0.13 meV per atom in nine of ten, but about one magnetic run in fifty ended in another state."}, "notes": ["A learned potential took the relaxation's first steps, and DFT finished it. No distortion of lower symmetry was looked for, except any that an order of spins or orbitals brings, so the crystal may be unstable against one.", "The values with spin–orbit coupling rest on a further run, with no atom moved. All the others leave it out. In our tests on four compounds of Pb, formation energies lay 0.12 eV per atom below measured enthalpies on average without the coupling, and 0.03 below with it.", "The hull is built from a list of measured and predicted phases of these elements, in the same method. Most of those were relaxed by a learned potential and then loosely by DFT, which in a few left the potential's cell as it was.", "In our tests the cohesive energies of 22 transition metals missed by 0.4 eV per atom on average, and a compound carries its elements' errors in proportion.", "Without spin–orbit coupling, which lowers free atoms of Tl, Pb, Bi and Po, the cohesive energy is too high.", "The states at the Fermi level are averaged over about 0.1 eV.", "A label such as Ge1 counts that element's sites, in the structure's order.", "Our list of phases has no other structure of this formula, so none was compared."], "caution": "Some of these results are doubtful; see the notes after them.", "values": {"formation_energy_eV_per_atom": -2.067, "energy_above_hull_meV_per_atom": 96, "cohesive_energy_eV_per_atom": 5.33, "band_gap_eV": 0.0, "states_at_fermi_level_per_eV_per_atom": 0.19, "unenhanced_sommerfeld_coefficient_mJ_per_K2_per_mol_of_atoms": 0.45, "density_g_per_cm3": 7.39, "volume_Å3_per_atom": 12.38, "magnetic_order": "none", "formation_energy_with_spin_orbit_eV_per_atom": -2.02, "band_gap_with_spin_orbit_eV": 0.0, "states_at_fermi_level_with_spin_orbit_per_eV_per_atom": 0.19, "dimensions_of_bonding": 3, "is_polar": false, "nearest_neighbours_Å": {"Ge–O": 1.75, "Hf–O": 2.14, "Bi–O": 2.23}, "neighbours": {"Bi": "8 O (4 at 2.23 and 4 at 2.42 Å)", "Hf": "8 O (4 at 2.14 and 4 at 2.27 Å)", "Ge1": "4 O at 1.75 Å [GeO₄ tetrahedron, angles 97 to 116°]", "Ge2": "4 O at 1.75 Å [GeO₄, with angles of 88 and 121°]", "O1": "1 Ge at 1.75 Å, 1 Hf at 2.14 Å (Ge–O–Hf 150°) and 1 Bi at 2.42 Å", "O2": "1 Ge at 1.75 Å, 1 Bi at 2.23 Å and 1 Hf at 2.27 Å"}, "shortest_distances_of_other_pairs_Å": {"Bi–Ge": 3.19, "Hf–Ge": 3.19, "Bi–Hf": 3.77, "Ge–Ge": 3.77}, "lowest_mixture_of_other_formulas": [{"formula": "HfGeO4", "space_group": "I4_1/a", "share_of_atoms": 0.5, "formation_energy_eV_per_atom": -2.828, "structure_is_from": "the Materials Project"}, {"formula": "Bi4Ge3O12", "space_group": "I-43d", "share_of_atoms": 0.396, "formation_energy_eV_per_atom": -1.602, "structure_is_from": "the Materials Project"}, {"formula": "GeO2", "space_group": "P4_2/mnm", "share_of_atoms": 0.062, "formation_energy_eV_per_atom": -1.818, "structure_is_from": "the Materials Project"}, {"formula": "O2", "space_group": "C2/m", "share_of_atoms": 0.042, "formation_energy_eV_per_atom": -0.028, "structure_is_from": "the Materials Project"}], "energy_above_that_mixture_meV_per_atom": 96}, "structure": {"cell": {"a": 6.826, "c": 6.376}, "sites": [["Bi", "2a", 0, 0, 0], ["Hf", "2c", 0, 0.5, 0.25], ["Ge", "2b", 0, 0, 0.5], ["Ge", "2d", 0, 0.5, 0.75], ["O", "8i", 0.1931, 0, 0.6815], ["O", "8i", 0.3229, 0, 0.0519]], "relaxed_in": "r²SCAN", "before_relaxation": {"source": "a calculated one from the Alexandria database", "space_group": "I-4m2", "cell": {"a": 6.898, "c": 6.429}, "sites": [["Bi", "2a", 0, 0, 0], ["Hf", "2c", 0, 0.5, 0.25], ["Ge", "2b", 0, 0, 0.5], ["Ge", "2d", 0, 0.5, 0.75], ["O", "8i", 0.1933, 0, 0.6827], ["O", "8i", 0.3247, 0, 0.0494]]}}, "notes_on_the_results": {"notes": ["Through its 8 O, Bi shares edges with 4 Hf and 2 Ge, and corners with 4 Ge. Through its 8 O, Hf shares edges with 4 Bi and 2 Ge, and corners with 4 Ge. Through its 4 O, Ge1 shares edges with 2 Bi, and corners with 4 Hf. Through its 4 O, Ge2 shares edges with 2 Hf, and corners with 4 Bi.", "The formation energy is relative to rhombohedral Bi, hcp Hf, diamond Ge and O₂ molecules.", "No lower state came from starting with parallel spins.", "Its Fermi level lies about 0.7 eV below a gap of about 3.2 eV, with 1 hole between them for every 12 atoms.", "By the formula's charges, its Bi has a partly filled s shell, so in the real crystal those ions may split into two valences and open a gap. In our tests BaBiO₃, SrBiO₃ and BiO₂ were metals with one Bi site, but had gaps in lower forms with two."]}, "run_times": {"relaxation_and_ground_state": ["The learned potential PET-MAD, first guess at the structure, which DFT may not use (12 atoms): 15 s on 4 vCPUs (AMD EPYC).", "r²SCAN single point, 5 runs (12 atoms): from 8 s (5×5×5 k-mesh, light settings) to 21 s (576 k-points) on 4 vCPUs (AMD EPYC), summing to 69 s.", "r²SCAN relaxation (12 atoms, 256 k-points, 5 steps): 9 s on 16 vCPUs (AMD EPYC).", "r²SCAN single point with band energies (12 atoms, 7×7×7 k-mesh, bands at 149 k-points): 13 s on 16 vCPUs (AMD EPYC).", "r²SCAN single point with density of states (12 atoms, 5×5×5 k-mesh, 10×10×10 k-mesh for the density of states): 22 s on 4 vCPUs (AMD EPYC).", "r²SCAN+SOC single point with density of states (12 atoms, 5×5×5 k-mesh, 10×10×10 k-mesh for the density of states): 23 s on 16 vCPUs (AMD EPYC).", "Together these used 19 vCPU-minutes."]}}